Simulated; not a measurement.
{"formula": "Cu7GaSi2", "space_group": "I4/mmm", "property": "electric field gradients and quadrupole couplings", "method": {"name": "r²SCAN", "program": "dft", "known_error": "In our tests on 74 crystals, 83 quadrupole couplings of various elements lay typically 10% from the measured ones, and within 25% four times in five, though small ones can be far off."}, "notes": ["The gradients are for atoms at rest. Vzz is the tensor's principal value of largest size. A coupling is the size of eQVzz/h, for the isotope's tabulated quadrupole moment Q (Stone, IAEA, INDC(NDS)-0833, 2021). A site's number counts its element's sites in the structure's order."], "caution": "Some of these results are doubtful; see the notes after them.", "structure": {"cell": {"a": 3.975, "c": 16.596}, "sites": [["Cu", "2a", 0, 0, 0], ["Cu", "4d", 0, 0.5, 0.25], ["Cu", "8g", 0, 0.5, 0.0941], ["Ga", "2b", 0, 0, 0.5], ["Si", "4e", 0, 0, 0.1694]], "relaxed_in": "r²SCAN", "starting_structure": "a calculated one from the Alexandria database"}, "values": {"sites": {"Cu1": {"Vzz_1e21_V_per_m2": 0.33, "asymmetry": 0.0, "Vzz_axis": "along c (towards a neighbouring Si)", "isotope": "63Cu", "quadrupole_coupling_size_MHz": 1.73, "highest_NQR_line_MHz": 0.866}, "Cu2": {"Vzz_1e21_V_per_m2": -0.99, "asymmetry": 0.0, "Vzz_axis": "along c (towards a neighbouring Cu)", "isotope": "63Cu", "quadrupole_coupling_size_MHz": 5.25, "highest_NQR_line_MHz": 2.63}, "Cu3": {"Vzz_1e21_V_per_m2": 1.15, "asymmetry": 0.74, "Vzz_axis": "at right angles to c", "isotope": "63Cu", "quadrupole_coupling_size_MHz": 6.14, "highest_NQR_line_MHz": 3.34}, "Ga": {"Vzz_1e21_V_per_m2": -0.97, "asymmetry": 0.0, "isotope": "69Ga", "quadrupole_coupling_size_MHz": 4.01, "highest_NQR_line_MHz": 2.01}, "Si": {"Vzz_1e21_V_per_m2": 1.96, "asymmetry": 0.0}}}, "ground_state": {"method": "r²SCAN", "program": "dft", "energy_above_hull_meV_per_atom": 75, "magnetic_order": "none"}, "notes_on_the_results": {"notes": ["At Cu3, a coarser mesh of k-points changes the gradient by 5%.", "By Löwdin's projections, Cu1's d orbitals hold 9.74 electrons, and dxy + dx²−y² − (dxz + dyz)/2 − dz² is +0.02, with z along the axis of Vzz; Cu2's d orbitals hold 9.71 electrons, and dxy + dx²−y² − (dxz + dyz)/2 − dz² is +0.02, with z along the axis of Vzz; Cu3's d orbitals hold 9.72 electrons, and dxy + dx²−y² − (dxz + dyz)/2 − dz² is −0.04, with z along the axis of Vzz. These counts move charge from anions to cations, so they compare only between sites with like neighbours, and to about 0.03 electron. A positive imbalance makes Vzz more positive, but uneven p orbitals, which aren't counted, often outweigh it.", "At Ga and Si, a coarser mesh of k-points may change the gradient by up to a quarter, or by 0.04 × 10²¹ V/m² where it is small."]}, "run_times": {"this_property": ["r²SCAN single point with electric field gradients, 2 runs (10 atoms): 15 s (1,600 k-points) and 16 s (3,087 k-points) on 16 vCPUs (AMD EPYC).", "r²SCAN single point (10 atoms, 675 k-points): 21 s on 4 vCPUs (AMD EPYC).", "Together these used 9.7 vCPU-minutes."]}}